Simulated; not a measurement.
{"formula": "Eu2CdAs2", "space_group": "Cmc2_1", "property": "surface energy and work function", "of": {"face": "(0 0 1)", "terminations": ["half a plane of Eu, with Eu at 1.16 Å and As at 1.53 Å beneath it as cut", "half a plane of Eu, with Cd at 1.18 Å beneath it as cut"]}, "method": {"name": "r²SCAN+rVV10 on a slab", "program": "dft", "known_error": "In our r²SCAN tests on four faces of Fe and Ni, work functions were 0.25 to 1.0 eV too low, and Fe's mean surface energy matched measurement; other magnets' are untested."}, "notes": ["The slab was started in the crystal's magnetic order, and no other was tried at the face.", "The surface stress is rough: in our test on one face of a metal, it went from 0.8 to 1.9 N/m with the mesh and the thickness.", "The moments are sizes, for each element's outermost atoms, however deep those lie. Each is within a sphere whose radius is about 0.4 of its atom's shortest bond, so a change in that bond at the face changes the value by that alone.", "The cut leaves half of one plane on each side, and a face that ends in a whole plane can have very different values.", "The cut breaks 9.6 Eu–As (2.98 to 3.12 Å), 5.5 Eu–Cd (3.32 to 3.48 Å), 4.1 Eu–Eu (3.74 to 3.81 Å) and 2.7 Cd–As (2.77 Å) bonds per nm², for the two new faces together.", "The slab's two sides differ, so its energy and stress are their means, and any pair of numbers is in the order of the terminations.", "The slab is bare and stoichiometric. A learned potential (PET-OMat) chose its cut and starting positions, from which r²SCAN+rVV10 relaxed it, with its middle held. A reconstruction may have been missed, and no other thickness was tried.", "The remaining notes are on the crystal's structure and ground state.", "r²SCAN can make the volume of a compound of divalent Eu 5% too small."], "caution": "The crystal's structure or ground state is in some doubt; see the notes after the results.", "values": {"mean_surface_energy_J_per_m2": 0.88, "work_function_eV": [2.25, 2.44], "mean_tensile_surface_stress_averaged_over_directions_N_per_m": 0.2, "outer_atoms_move_out_from_slab_middle_A": [{"Eu": -0.09}, {"Eu": -0.25}], "moment_within_spheres_of_topmost_atoms_μB": [{"Eu": 6.87}, {"Eu": 6.94}], "their_moment_within_spheres_in_the_crystal_μB": [{"Eu": 6.81}, {"Eu": 6.81}]}, "structure": {"cell": {"a": 4.386, "b": 16.641, "c": 7.298}, "sites": [["Eu", "4a", 0, 0.0332, 0], ["Eu", "4a", 0, 0.2008, 0.341], ["Cd", "4a", 0, 0.4016, 0.1616], ["As", "4a", 0, 0.1787, 0.7628], ["As", "4a", 0, 0.4361, 0.7906]], "relaxed_in": "r²SCAN+rVV10", "starting_structure": "a measured one from the Crystallography Open Database", "slab": {"atoms": 40, "thickness_A": 14.6, "surface_cell": {"a": 8.6, "b": 8.77, "gamma": 75.2}}}, "ground_state": {"method": "r²SCAN+rVV10", "program": "dft", "energy_above_hull_meV_per_atom": 0, "magnetic_order": "ferromagnetic"}, "notes_on_the_results": {"notes": ["Another cut of this face gives 0.83 J/m², as the mean of its two sides.", "The remaining notes are on the crystal's structure and ground state.", "Its volume ends 5% smaller than in the measured structure from which it began, which is beyond the usual error.", "r²SCAN puts europium's filled 4f states too high, which often closes a gap, and then makes its magnetic order unreliable. In that functional the crystal's electrons nearly fill whole bands, so the real one may well be a semiconductor.", "r²SCAN+rVV10 can choose the wrong magnetic order in a metal."]}, "run_times": {"this_property": ["The learned potential PET-OMat, first guess at the structure, which DFT may not use (10 atoms): 13 s on 4 vCPUs (AMD EPYC).", "The learned potential PET-OMat, screening and relaxations of candidate slabs, 3 runs (at most 96 atoms): from 24 s (1 face) to 2.6 min (13 faces) on 16 vCPUs, summing to 3.9 min.", "r²SCAN+rVV10 relaxation in a fixed cell, 4 runs (spin-polarised, cell with vacuum): from 2.2 min (50 atoms, 15 k-points, 5 steps) to 19 min (40 atoms, 25 k-points, 8 steps) on 16 vCPUs, summing to 28 min.", "r²SCAN+rVV10 single point, 8 runs (spin-polarised): from 57 s (10 atoms, 819 k-points) to 5.8 min (20 atoms, 441 k-points) on 16 vCPUs, summing to 24 min.", "Together these used 15 vCPU-hours.", "These runs were for 4 cuts of its faces together."]}}